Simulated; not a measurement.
{"material": "amorphous In₁₃Te₈₇", "family": "infrared chalcogenide glasses", "design": {"base": "Te", "second": "In", "second_percent": 13, "third": null, "third_percent": 0, "fourth": null, "fourth_percent": 0}, "nominal_atomic_percent": {"In": 13.0, "Te": 87.0}, "method": "One cell of this glass, which learned potentials quenched from the melt and DFT then relaxed. One cell's values scatter about the glass's. The melts were cooled under a load, which was chosen to bring six trial glasses near their measured densities. So fast a quench leaves more disorder than a real glass has, and the composition may really crystallise or unmix. VASP then calculated the cells in r²SCAN+rVV10 at one k-point, without spin. A cell counts as relaxed if no force is over 0.15 eV/Å. A learned potential proposes how the ions follow a strain or a field, and directions in which it slides are pinned. That can leave one cell's modulus a fifth too high. The moduli are Voigt's averages, an upper bound. Neighbours are counted within 0.4 Å of the sum of their covalent radii but not across four-membered rings, and their means are over the atoms. The mean bond length averages each kind of bond's median. The formation energy is from the elements' crystals and molecules, whose runs had their own cutoff and k-meshes, with no correction. The electrons' responses are plain r²SCAN's. The spectrum is of independent electrons on a finer mesh, with the empty bands raised by HSE06's shift. Tauc's line is fitted where α is 100,000 to 400,000 per cm. The index is at 1550 nm, from that spectrum alone. The index leaves out the defects' absorption, below the Tauc gap or under 0.25 eV in r²SCAN. A nearly gapless cell's index can be a fifth from the others'.", "check_against_measurements": {"summary": "Against measurements on chalcogenide films and glasses, this method's mean error, and its root-mean-square error in a change, were: density 3% low and 4% (32 cases, and 1 with no value); Young's modulus 14% low and 20% (32 cases); index 7% high and 11% (18 cases); dielectric constant κ 4% high and 24% (8 cases, and 2 with no value); Tauc gap 22% low and 29% (27 cases). Over amorphous materials of all sorts, they were 1% high and 2% for 50 bond lengths, and 1% high and 13% for 53 coordination numbers. Between like materials the Tauc gap did no better than predicting no change. There were too few cases to judge dielectric constant κ. No formation energy or thermal conductivity was compared.", "properties": {"density": {"bar": "met", "least_change_taken_as_resolved": "10%"}, "Young's modulus": {"bar": "missed, with an error in a change of 20%, against a bar of 13% and 44% for predicting no change", "least_change_taken_as_resolved": "22%"}, "refractive index": {"bar": "missed, with an error in a change of 11%, against a bar of 3.5% and 22% for predicting no change", "least_change_taken_as_resolved": "13%"}, "mean bond length": {"bar": "missed, with an error in a change of 2.7% among films, against a bar of 2% and 22% for predicting no change", "least_change_taken_as_resolved": "4%"}, "mean coordination number": {"bar": "missed, with an error in a change of 13% (15% among films), against a bar of 10% and 69% for predicting no change", "least_change_taken_as_resolved": "17%"}}, "failed": {"Tauc gap, between like materials": "an error in a change of 29%, against a bar of 9% and 24% for predicting no change"}}, "atoms_in_the_cell": {"In": 12, "Te": 85}, "density_g_per_cm3": 5.807, "youngs_modulus_gpa": 21.236, "mean_coordination": 2.598, "mean_bond_length_angstrom": 2.853, "formation_energy_ev_per_atom": -0.014, "bulk_modulus_gpa": 16.641, "shear_modulus_gpa": 8.248, "failures": [], "structure_from_the_learned_potential": {"cubic_cell_side_angstrom": 14.968, "positions_angstrom": {"In": [[10.96, 13.832, 0.589], [7.789, 6.71, 14.304], [0.449, 6.53, 4.343], [13.576, 9.81, 2.61], [1.399, 1.404, 4.763], [6.798, 9.158, 11.475], [1.967, 11.397, 13.542], [6.301, 0.389, 13.547], [2.327, 10.208, 3.314], [0.326, 3.471, 1.637], [9.827, 6.106, 4.961], [13.14, 2.938, 4.909]], "Te": [[6.41, 4.931, 6.915], [9.22, 10.14, 4.485], [13.799, 3.716, 14.035], [12.735, 9.269, 5.217], [3.288, 11.688, 6.613], [6.452, 10.234, 8.928], [2.79, 5.326, 9.228], [0.355, 3.265, 6.611], [10.542, 12.317, 13.202], [9.524, 3.578, 3.737], [7.052, 4.206, 0.866], [6.139, 1.177, 4.19], [14.487, 12.362, 1.927], [3.521, 14.897, 12.87], [7.588, 11.846, 2.926], [6.207, 11.418, 13.273], [6.267, 5.806, 9.628], [2.079, 2.531, 12.864], [6.579, 4.982, 3.543], [9.762, 7.941, 2.733], [8.824, 0.569, 1.075], [3.013, 2.416, 2.657], [5.838, 14.733, 1.264], [4.662, 13.692, 4.805], [10.027, 3.897, 8.526], [0.841, 8.808, 13.289], [7.178, 2.893, 12.738], [9.513, 12.886, 6.53], [3.395, 9.18, 9.678], [10.283, 5.441, 0.375], [4.416, 6.677, 3.18], [7.587, 13.475, 11.931], [14.168, 1.056, 3.002], [0.916, 12.349, 4.453], [12.374, 0.14, 11.616], [8.738, 10.556, 14.83], [9.35, 8.658, 12.693], [1.208, 5.448, 12.783], [8.974, 1.174, 9.783], [9.104, 14.084, 3.902], [0.89, 8.189, 2.005], [14.527, 5.673, 9.996], [12.812, 6.394, 14.4], [8.986, 5.546, 10.458], [3.827, 3.167, 7.804], [9.87, 11.501, 9.671], [5.518, 6.859, 12.544], [0.372, 8.326, 6.418], [6.814, 8.564, 1.383], [4.472, 3.75, 14.369], [5.382, 2.701, 10.207], [13.327, 5.158, 3.127], [11.829, 9.174, 0.51], [3.518, 11.498, 1.007], [4.344, 9.563, 5.13], [2.752, 4.957, 4.709], [4.198, 0.121, 10.14], [10.079, 1.741, 12.337], [11.767, 12.969, 3.097], [11.372, 0.062, 8.831], [0.692, 8.98, 10.528], [9.016, 9.052, 8.401], [13.575, 11.909, 6.829], [1.049, 2.011, 10.241], [7.631, 7.359, 6.199], [7.111, 13.698, 7.604], [0.13, 13.163, 12.276], [12.07, 8.238, 8.4], [13.218, 0.276, 14.517], [14.538, 14.31, 8.177], [2.938, 14.88, 1.193], [6.975, 1.395, 6.849], [2.413, 5.443, 0.387], [3.048, 0.056, 6.569], [10.632, 1.965, 5.749], [12.575, 11.095, 9.438], [12.312, 7.118, 10.993], [11.491, 2.54, 0.237], [3.131, 7.333, 7.307], [12.988, 10.84, 13.507], [1.357, 12.875, 9.772], [3.87, 11.534, 11.44], [4.46, 8.973, 14.786], [11.8, 5.674, 6.949], [13.481, 3.04, 10.313]]}}, "structure_relaxed_by_dft": {"cubic_cell_side_angstrom": 15.176, "positions_angstrom": {"In": [[11.189, 13.906, 0.616], [7.77, 6.709, 14.504], [0.524, 6.673, 4.369], [13.852, 9.953, 2.598], [1.421, 1.476, 4.752], [6.815, 9.296, 11.648], [1.976, 11.497, 13.687], [6.282, 0.368, 13.778], [2.378, 10.369, 3.253], [0.302, 3.566, 1.57], [9.85, 6.268, 5.032], [13.414, 3.085, 4.868]], "Te": [[6.618, 5.102, 7.096], [9.293, 10.174, 4.576], [13.821, 3.779, 14.156], [13.064, 9.477, 5.28], [3.35, 11.826, 6.545], [6.551, 10.474, 9.145], [2.852, 5.382, 9.257], [0.394, 3.357, 6.614], [10.723, 12.362, 13.47], [9.573, 3.694, 3.923], [6.924, 4.189, 0.674], [6.152, 1.429, 4.53], [14.694, 12.575, 1.999], [3.479, 15.121, 13.064], [7.664, 11.918, 3.136], [6.241, 11.559, 13.463], [6.559, 5.791, 9.765], [1.884, 2.502, 13.107], [6.575, 5.116, 3.323], [9.949, 8.039, 2.747], [9.05, 0.413, 1.348], [2.996, 2.634, 2.692], [5.792, 15.159, 1.356], [4.88, 14.064, 5.087], [10.271, 3.957, 8.606], [0.884, 8.907, 13.412], [7.249, 2.841, 12.865], [10.257, 13.466, 6.92], [3.4, 9.222, 9.765], [10.447, 5.534, 0.493], [4.456, 6.849, 3.114], [7.649, 13.627, 12.211], [14.37, 1.128, 2.971], [1.072, 12.496, 4.529], [12.492, 15.13, 11.946], [8.832, 10.609, 15.005], [9.369, 8.706, 12.928], [1.057, 5.451, 12.96], [9.231, 1.197, 9.943], [9.212, 14.208, 3.822], [0.946, 8.293, 1.98], [14.595, 5.571, 10.07], [12.906, 6.45, 14.611], [9.253, 5.49, 10.666], [3.82, 3.184, 7.93], [10.144, 11.445, 10.092], [5.459, 7.06, 12.737], [0.409, 8.507, 6.433], [6.859, 8.676, 1.325], [4.384, 3.709, 14.317], [5.186, 2.774, 10.388], [13.591, 5.315, 3.101], [12.029, 9.315, 0.549], [3.494, 11.68, 0.939], [4.39, 9.682, 5.072], [2.856, 5.136, 4.743], [4.158, 0.128, 10.357], [10.182, 1.573, 12.602], [12.014, 13.082, 3.135], [11.637, 0.018, 8.949], [0.728, 8.911, 10.632], [9.089, 9.269, 8.537], [13.813, 12.105, 6.998], [0.96, 2.046, 10.425], [7.622, 7.561, 6.187], [7.66, 13.897, 7.594], [0.212, 13.4, 12.469], [12.17, 8.356, 8.433], [13.328, 0.327, 14.749], [14.772, 14.493, 8.386], [2.969, 0.072, 1.256], [7.278, 1.419, 7.081], [2.393, 5.501, 0.259], [2.898, 15.172, 6.637], [10.929, 2.156, 5.797], [12.817, 11.145, 9.58], [12.56, 7.226, 10.988], [11.618, 2.596, 0.334], [3.271, 7.44, 7.429], [13.173, 10.897, 13.673], [1.389, 13.03, 9.979], [3.929, 11.692, 11.63], [4.524, 9.124, 14.898], [11.897, 5.84, 6.967], [13.535, 2.928, 10.42]]}}, "run_times": ["melt and quench on a learned NEP in LAMMPS, and an anneal on PET-MAD-S 1.6, 6 runs (97 to 104 atoms): 841 to 1,400 s each on 4 vCPUs (AMD EPYC).", "r²SCAN+rVV10 relaxation in VASP, 6 runs (97 to 104 atoms): 944 to 2,970 s each on 16 vCPUs (AMD EPYC, Intel Xeon).", "a step, with no result, 4 runs: 78 to 125 s each on 16 vCPUs (AMD EPYC, Intel Xeon).", "r²SCAN+rVV10 elastic constants in VASP, 6 runs (97 to 104 atoms): 1,233 to 1,975 s each on 16 vCPUs (AMD EPYC).", "HSE06 levels in VASP, 4 runs (97 to 104 atoms): 172 to 334 s each on 16 vCPUs (AMD EPYC, Intel Xeon).", "r²SCAN optical spectrum in VASP, 4 runs (97 to 104 atoms): 525 to 1,169 s each on 16 vCPUs (AMD EPYC, Intel Xeon)."]}